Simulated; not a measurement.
{"step": "CHNH* → CH* + NH*", "face": "Ru(10-15)", "about": "Part of a network of reactions for the thermal atomic layer deposition of Ru on itself. The slab was cut from the crystal at rev-vdW-DF2's lattice (a = 2.711, c = 4.276 Å), and is 7.2 Å thick, with its lowest 50% of atoms held. It has narrow (0001) terraces, between steps of both close-packed sorts. In rev-vdW-DF2's tests of this slab with Cl, CO and an adatom, a finer k-mesh than the energies' moved an energy of adsorption by up to 0.01 eV (0.6%), a wider cell (where the site was the same) by 0.01 eV (0.6%), and more held layers by 0.13 eV (7.0%), where the percentages are of those energies' mean size.", "method": "Plane-wave PAW DFT in our DFT code. rev-vdW-DF2 made the structures and vibrations, from starts that learned potentials proposed, and r²SCAN+rVV10, optB88-vdW and RPBE are single points on those structures. optB88-vdW is close kin to rev-vdW-DF2, so their agreement shows little, and RPBE has no dispersion, so it binds large fragments too weakly. A star marks what is adsorbed. Each fragment is alone in its cell on a clean face, where a film that grows is crowded and rough. Energies are electronic, with no zero-point energy unless they say so. The slab is Ru80, with its lowest 40 atoms held, in a cell of 1.35 nm² by 22.5 Å, with a dipole correction. Its k-mesh is 2×2 shifted for structures and 3×3 for energies, which are extrapolated from a Gaussian smearing of 0.2 eV. Each energy had a search for lower electronic states. rev-vdW-DF2's also tested for a magnet, and the other methods have spin only where it found one. Wavenumbers are with the slab held still, so by the reduced mass the stretch of a bond to one of its atoms is too low, by up to about half where that atom is much the lighter. Reactants and products are each at their lowest found, and apart, from runs that aren't among those timed here. Atoms count as bonded within 1.22 times the sum of their covalent radii plus 0.1 Å, and hollows of different stacking aren't told apart.", "search": "The learned potential PET-MAD began 18 scans and 40 guesses with the bonds half made, and refined the lowest, which it also tried at 24 other places. Another learned potential climbed from 32 copies of the lowest tops. DFT tried 2 of the lowest paths, and a lower one may exist. Moves between sites and conformers are taken to be faster than the step. One calculator jumped between all these structures, which is the likely cause of any warning on its trajectory's energy.", "known_errors": ["Against 15 barriers of small molecules on Ru, Rh, Ir and NiAl, derived from measurements (three are those of functionals that match molecular beams, one of them RPBE), the mean absolute error was 0.41 eV (46% of the mean size) in rev-vdW-DF2, 0.50 (55%) in r²SCAN+rVV10, 0.35 (39%) in optB88-vdW and 0.16 (18%) in RPBE. On average rev-vdW-DF2 put the 7 from the gas 0.56 eV (77%) too low, the 5 splittings on the surface 0.29 eV (31%) too low and the 3 recombinations 0.28 eV (22%) too high. In rev-vdW-DF2, 29 differences between them of over 0.2 eV (0.87 on average) were 58% off, and 86% had the right sign. So rev-vdW-DF2 missed our pass mark (0.2 eV and 25%, with differences under 50% off and 85% right in sign). RPBE met it. Trends between faces are barely tested. No measured case had a halogen, a precursor or a large ligand, or was on Mo or a silicide.", "A random 162 steps were searched again on PET-MAD alone, about three times as hard and from another seed. In rev-vdW-DF2 its top was over 0.1 eV lower (about 14% of a typical barrier) in 24, and that much higher in 11. Only 10 of the lower ones were converged saddles that lead to the products, and those were at most 0.5 eV lower.", "As a test of the program alone, VASP made r²SCAN+rVV10 single points on the same structures for 1099 steps of smaller fragments without spin. Its barriers differed from our DFT code's by a mean 0.004 eV (0.6% of their mean size), and by at most 0.03."], "outcome": "The top is a saddle that was converged on DFT's forces, with a negative curvature along its mode. DFT relaxations from its two sides gave the structures before and after it. Those could stop at 0.05 eV/Å, so either may be a shelf and no true minimum.", "top_above_the_reactants_eV": {"rev-vdW-DF2": 0.85, "r²SCAN+rVV10": 0.89, "optB88-vdW": 0.83, "RPBE": 0.83, "range": "0.06 eV, 7% of their mean size (0.06 eV without RPBE)"}, "reaction_energy_eV": {"rev-vdW-DF2": -0.57, "r²SCAN+rVV10": -0.62, "optB88-vdW": -0.55, "RPBE": -0.61, "range": "0.07 eV, 12% of their mean size (0.07 eV without RPBE)", "signs": "agree"}, "rates": {"about": "By transition-state theory, at kT/h over the highest in free energy of the top and the two sides, with no tunnelling, diffusion or count of equivalent paths. Where two fragments meet, a constant is per site, and is to be multiplied by both coverages. The adsorbate's atoms vibrate harmonically on a rigid slab, with imaginary modes and those under 50 cm⁻¹ raised to that, which understates the entropy of what is loosely bound.", "°C": [200, 300, 400], "forward": {"rev-vdW-DF2_zero_point_change_to_the_top_eV": -0.07, "rev-vdW-DF2_prefactor_over_the_top_at_300_°C_per_s": "9.2e+12", "log10_rate_constant_per_s": {"rev-vdW-DF2": [4.6, 6.1, 7.2], "r²SCAN+rVV10": [4.1, 5.7, 6.9], "optB88-vdW": [4.8, 6.3, 7.3], "RPBE": [4.7, 6.2, 7.3], "range": [0.7, 0.6, 0.4], "range_without_RPBE": [0.7, 0.6, 0.4]}}, "backward": {"rev-vdW-DF2_zero_point_change_to_the_top_eV": -0.03, "rev-vdW-DF2_prefactor_over_the_top_at_300_°C_per_s": "6.7e+12", "log10_rate_constant_per_s": {"rev-vdW-DF2": [-2.0, 0.6, 2.4], "r²SCAN+rVV10": [-3.0, -0.2, 1.8], "optB88-vdW": [-1.6, 1.0, 2.8], "RPBE": [-2.3, 0.3, 2.2], "range": [1.4, 1.2, 1.0], "range_without_RPBE": [1.4, 1.2, 1.0]}}}, "in_rev-vdW-DF2": {"apart": {"CHNH*": "C to 3 Ru; H to 1 Ru; N to 2 Ru", "CH*": "C to 4 Ru", "NH*": "N to 3 Ru"}, "along_the_path": {"before": {"eV_against_the_top_on_the_structures_mesh": -0.86, "parting_C1–N3_Å": 1.42, "bonded": "C to 3 Ru; H to 1 Ru; N to 2 Ru"}, "top": {"eV_against_the_top_on_the_structures_mesh": 0.0, "parting_C1–N3_Å": 1.99, "bonded": "C to 3 Ru; N to 2 Ru"}, "after": {"eV_against_the_top_on_the_structures_mesh": -0.85, "parting_C1–N3_Å": 3.23, "bonded": "C to 3 Ru; N to 2 Ru"}}, "at_the_top": {"bonds_to_the_slab_Å": {"C1–Ru(s)": [2.03, 2.03, 2.11], "N3–Ru(s)": [1.98, 1.98]}, "own_bonds_Å": {"C1–H2": 1.12, "N3–H4": 1.03}, "bader_charge_e": -0.94, "bader_charges_e": {"C1": -0.45, "H2": 0.06, "N3": -0.93, "H4": 0.38}, "work_function_eV": {"clean": 4.87, "with_it": 4.64}, "d_band_centre_of_the_bonded_atoms_when_clean_eV": -1.45, "largest_move_of_a_slab_atom_Å": 0.09, "wavenumbers_cm-1": "544i 293 363 399 487 546 647 691 715 833 2766 3348", "structure_Å": "C1 0.00 0.00 0.01; H2 -0.53 -0.06 1.00; N3 1.69 0.18 1.04; H4 1.34 0.14 2.00; Ru(s) 0.19 1.43 -1.42; Ru(s) 0.49 -1.35 -1.42; Ru(s) -1.98 -0.21 -0.70; Ru(s) 2.47 1.61 -0.09; Ru(s) 2.76 -1.04 -0.09"}}, "run_times": ["a search for a fragment's poses with the learned potential PET-MAD (84 atoms): 153 s on 16 vCPUs (AMD EPYC).", "a search for a step's saddles with the learned potential PET-MAD (84 atoms): 845 s on 16 vCPUs (AMD EPYC).", "rev-vdW-DF2 search for a saddle and its ends in our DFT code, with the learned potential PET-MAD choosing the steps (84 atoms): 2,093 s on 16 vCPUs (Intel Xeon).", "rev-vdW-DF2 relaxation of a slab in our DFT code (80 atoms): 45 s on 16 vCPUs (AMD EPYC).", "rev-vdW-DF2 single point on a slab in our DFT code, with a search for lower electronic states, 3 runs (80 to 84 atoms): 29 to 417 s each on 16 vCPUs (AMD EPYC).", "r²SCAN+rVV10 single point on a slab in our DFT code, with a search for lower electronic states, 2 runs (80 to 84 atoms): 156 to 357 s each on 16 vCPUs (AMD EPYC, Intel Xeon).", "optB88-vdW single point on a slab in our DFT code, with a search for lower electronic states, 2 runs (80 to 84 atoms): 54 to 85 s each on 16 vCPUs (AMD EPYC, Intel Xeon).", "RPBE single point on a slab in our DFT code, with a search for lower electronic states, 2 runs (80 to 84 atoms): 37 to 60 s each on 16 vCPUs (AMD EPYC).", "searches for saddles and their ends with a learned potential, and not DFT (84 atoms): 21 s on one shared H100.", "rev-vdW-DF2 force constants of an adsorbate by finite differences in our DFT code (84 atoms): 458 s on 16 vCPUs (AMD EPYC)."]}